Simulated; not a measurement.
{"step": "OH* → H* + O*", "face": "C54-TiSi₂(131)", "about": "Part of a network of reactions for the thermal atomic layer deposition of TiSi2 on itself. The slab was cut from the crystal at rev-vdW-DF2's lattice (a = 4.805, b = 8.267, c = 8.541 Å), and is 7.5 Å thick, with its lowest 50% of atoms held and Si and Ti outermost. In rev-vdW-DF2 its surface energy is 10% above that of the lowest face that was tried, (111), at chemical potentials midway between those of the film's equilibria with its two neighbouring solids. In rev-vdW-DF2's tests of this slab with Cl, CO and an adatom, a finer k-mesh than the energies' moved an energy of adsorption by up to 0.01 eV (0.8%), a wider cell (where the site was the same) by 0.008 eV (0.5%), and more held layers by 0.01 eV (0.7%), where the percentages are of those energies' mean size. By rev-vdW-DF2's static energies this ending would take up more Si even at the film's Si-poor limit, so a lone fragment here binds to a face that would probably be partly covered. The film is taken to be this form of the crystal, though it may grow in another, or be amorphous.", "method": "Plane-wave PAW DFT in our DFT code. rev-vdW-DF2 made the structures and vibrations, from starts that learned potentials proposed, and r²SCAN+rVV10, optB88-vdW and RPBE are single points on those structures. optB88-vdW is close kin to rev-vdW-DF2, so their agreement shows little, and RPBE has no dispersion, so it binds large fragments too weakly. A star marks what is adsorbed. Each fragment is alone in its cell on a clean face, where a film that grows is crowded and rough. Energies are electronic, with no zero-point energy unless they say so. The slab is Ti24Si48, with its lowest 36 atoms held, in a cell of 1.11 nm² by 22.5 Å, with a dipole correction. Its k-mesh is 2×2 shifted for structures and 3×3 shifted for energies, which are extrapolated from a Gaussian smearing of 0.2 eV. Each energy had a search for lower electronic states. rev-vdW-DF2's also tested for a magnet, and the other methods have spin only where it found one. Wavenumbers are with the slab held still, so by the reduced mass the stretch of a bond to one of its atoms is too low, by up to about half where that atom is much the lighter. Reactants and products are each at their lowest found, and apart, from runs that aren't among those timed here. Atoms count as bonded within 1.22 times the sum of their covalent radii plus 0.1 Å, and hollows of different stacking aren't told apart.", "search": "The learned potential PET-MAD began 18 scans and 40 guesses with the bonds half made, and refined the lowest, which it also tried at 24 other places. Another learned potential climbed from 32 copies of the lowest tops. DFT tried 4 of the lowest paths, and a lower one may exist. Moves between sites and conformers are taken to be faster than the step. One calculator jumped between all these structures, which is the likely cause of any warning on its trajectory's energy.", "known_errors": ["Against 15 barriers of small molecules on Ru, Rh, Ir and NiAl, derived from measurements (three are those of functionals that match molecular beams, one of them RPBE), the mean absolute error was 0.41 eV (46% of the mean size) in rev-vdW-DF2, 0.50 (55%) in r²SCAN+rVV10, 0.35 (39%) in optB88-vdW and 0.16 (18%) in RPBE. On average rev-vdW-DF2 put the 7 from the gas 0.56 eV (77%) too low, the 5 splittings on the surface 0.29 eV (31%) too low and the 3 recombinations 0.28 eV (22%) too high. In rev-vdW-DF2, 29 differences between them of over 0.2 eV (0.87 on average) were 58% off, and 86% had the right sign. So rev-vdW-DF2 missed our pass mark (0.2 eV and 25%, with differences under 50% off and 85% right in sign). RPBE met it. Trends between faces are barely tested. No measured case had a halogen, a precursor or a large ligand, or was on Mo or a silicide.", "A random 162 steps were searched again on PET-MAD alone, about three times as hard and from another seed. In rev-vdW-DF2 its top was over 0.1 eV lower (about 14% of a typical barrier) in 24, and that much higher in 11. Only 10 of the lower ones were converged saddles that lead to the products, and those were at most 0.5 eV lower.", "As a test of the program alone, VASP made r²SCAN+rVV10 single points on the same structures for 1099 steps of smaller fragments without spin. Its barriers differed from our DFT code's by a mean 0.004 eV (0.6% of their mean size), and by at most 0.03."], "outcome": "The top is a saddle that was converged on DFT's forces, with a negative curvature along its mode. DFT relaxations from its two sides gave the structures before and after it. Those could stop at 0.05 eV/Å, so either may be a shelf and no true minimum.", "top_above_the_reactants_eV": {"rev-vdW-DF2": 0.88, "r²SCAN+rVV10": 0.9, "optB88-vdW": 0.82, "RPBE": 1.06, "range": "0.24 eV, 26% of their mean size (0.08 eV without RPBE)"}, "reaction_energy_eV": {"rev-vdW-DF2": -0.62, "r²SCAN+rVV10": -0.69, "optB88-vdW": -0.64, "RPBE": -0.41, "range": "0.28 eV, 47% of their mean size (0.07 eV without RPBE)", "signs": "agree"}, "rates": {"about": "By transition-state theory, at kT/h over the highest in free energy of the top and the two sides, with no tunnelling, diffusion or count of equivalent paths. Where two fragments meet, a constant is per site, and is to be multiplied by both coverages. The adsorbate's atoms vibrate harmonically on a rigid slab, with imaginary modes and those under 50 cm⁻¹ raised to that, which understates the entropy of what is loosely bound.", "°C": [200, 300, 400], "forward": {"rev-vdW-DF2_zero_point_change_to_the_top_eV": -0.13, "rev-vdW-DF2_prefactor_over_the_top_at_300_°C_per_s": "5.2e+11", "log10_rate_constant_per_s": {"rev-vdW-DF2": [3.8, 5.1, 6.1], "r²SCAN+rVV10": [3.5, 4.9, 5.9], "optB88-vdW": [4.3, 5.6, 6.5], "RPBE": [1.8, 3.5, 4.7], "range": [2.5, 2.1, 1.8], "range_without_RPBE": [0.8, 0.7, 0.6]}}, "backward": {"rev-vdW-DF2_zero_point_change_to_the_top_eV": -0.06, "rev-vdW-DF2_prefactor_over_the_top_at_300_°C_per_s": "1.2e+13", "log10_rate_constant_per_s": {"rev-vdW-DF2": [-2.3, 0.4, 2.3], "r²SCAN+rVV10": [-3.3, -0.4, 1.6], "optB88-vdW": [-2.0, 0.7, 2.6], "RPBE": [-2.0, 0.7, 2.6], "range": [1.3, 1.1, 1.0], "range_without_RPBE": [1.3, 1.1, 1.0]}}}, "in_rev-vdW-DF2": {"apart": {"OH*": "O to 1 Ti", "H*": "H to 2 Ti", "O*": "O to 1 Si and 2 Ti"}, "along_the_path": {"before": {"eV_against_the_top_on_the_structures_mesh": -0.64, "parting_O1–H2_Å": 0.98, "bonded": "O to 2 Ti"}, "top": {"eV_against_the_top_on_the_structures_mesh": 0.0, "parting_O1–H2_Å": 1.36, "bonded": "O to 2 Ti; H to 1 Si"}, "after": {"eV_against_the_top_on_the_structures_mesh": -1.2, "parting_O1–H2_Å": 2.45, "bonded": "O to 1 Si and 2 Ti; H to 1 Si"}}, "at_the_top": {"bonds_to_the_slab_Å": {"O1–Ti(s)": [1.85, 2.07], "H2–Si(s)": [1.67]}, "bader_charge_e": -1.16, "bader_charges_e": {"O1": -1.09, "H2": -0.07}, "work_function_eV": {"clean": 4.38, "with_it": 4.55}, "d_band_centre_of_the_bonded_atoms_when_clean_eV": 1.09, "largest_move_of_a_slab_atom_Å": 0.9, "wavenumbers_cm-1": "1194i 253 318 553 752 1132", "structure_Å": "O1 0.00 0.00 1.04; H2 1.32 -0.29 1.19; Ti(s) 0.39 -1.39 -0.43; Ti(s) -0.54 1.39 -0.05; Si(s) 2.71 -0.23 0.25"}}, "notes_on_the_results": {"doubts": ["The top moves an atom of the slab by 0.9 Å, so it doesn't simply lie on the face as that was cut."]}, "run_times": ["a search for a fragment's poses with the learned potential PET-MAD (74 atoms): 111 s on 16 vCPUs (Intel Xeon).", "a search for a step's saddles with the learned potential PET-MAD (74 atoms): 567 s on 16 vCPUs (Intel Xeon).", "rev-vdW-DF2 search for a saddle and its ends in our DFT code, with the learned potential PET-MAD choosing the steps, 2 runs (74 atoms): 485 to 976 s each on 16 vCPUs (Intel Xeon).", "rev-vdW-DF2 relaxation of a slab in our DFT code (72 atoms): 31 s on 16 vCPUs (AMD EPYC).", "rev-vdW-DF2 single point on a slab in our DFT code, with a search for lower electronic states, 3 runs (72 to 74 atoms): 17 to 235 s each on 16 vCPUs (AMD EPYC, Intel Xeon).", "r²SCAN+rVV10 single point on a slab in our DFT code, with a search for lower electronic states, 2 runs (72 to 74 atoms): 83 to 97 s each on 16 vCPUs (AMD EPYC).", "optB88-vdW single point on a slab in our DFT code, with a search for lower electronic states, 2 runs (72 to 74 atoms): 25 to 41 s each on 16 vCPUs (AMD EPYC).", "RPBE single point on a slab in our DFT code, with a search for lower electronic states, 2 runs (72 to 74 atoms): 24 to 38 s each on 16 vCPUs (AMD EPYC, Intel Xeon).", "searches for saddles and their ends with a learned potential, and not DFT (74 atoms): 16 s on one shared H100.", "rev-vdW-DF2 force constants of an adsorbate by finite differences in our DFT code (74 atoms): 104 s on 16 vCPUs (AMD EPYC)."]}